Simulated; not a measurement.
{"material": "amorphous Ca₀.₈Ti₀.₂O₁.₂ on 4H-SiC", "family": "amorphous insulators on GaN and silicon carbide", "design": {"channel": "4H-SiC", "host": "Ca", "guest": "Ti", "share": 0.2, "nitrogen": 0}, "what": "one periodic stack of amorphous Ca₀.₈Ti₀.₂O₁.₂ and 4H-SiC(0001), with two interfaces", "formula": "Ca36Ti9C120H24O66Si120", "method": "Quenched from the melt with the learned potential PET-MAD, and partly relaxed in r²SCAN with the channel's inner planes held. The barriers use this stack's line-up, HSE06 edges for the channel, and dielectric-dependent PBE0 edges for the vibrating glass. The channel is two mirrored halves, whose backs are capped with hydrogen and face each other across a gap.", "check_against_measurements": {"summary": "Barriers for holes were compared with 18 photoemission values from three groups, mostly of simple oxides on GaN. A change of insulator within one group's values was 0.63 eV off, against 1.03 eV for predicting no change, but among the metal oxides alone it was hardly better than predicting no change. Barriers for electrons failed the same check (1.6 eV off, no better than no change), and oxynitrides, the interface's own dipole and the other properties are unchecked.", "properties": {"barrier for holes": {"bar": "missed, with an error in a change of 0.63 eV, where 0.5 was allowed and predicting no change gives 1.03", "least_change_taken_as_resolved": "0.65 eV"}}, "failed": {"barrier for electrons": "an error in a change of 1.63 eV, against a bar of 0.50 and 1.60 for predicting no change"}}, "known_limit": "Against 12 measured cases on GaN and SiC, ten of this method's conduction edges were within about 0.8 eV, as often high as low. MgO's was about 3 eV too low, and that of an oxide of Al and Ti 1.5 eV too high. So a change in the barrier for electrons between insulators was no better than predicting none.", "caveats": ["By our own rule, a cell is partly crystallised if its cations' strongest Bragg peak is over half a perfect crystal's. Glassy ones have 0.15 to 0.4 of it, and some lie between.", "The hybrid's gaps of these glasses can miss those of real films by about 2 eV either way. Silica's is 9.9 eV against a measured 8.9 (Afanas'ev and Stesmans, 2000), and MgO's barriers on GaN are 2.3 eV for holes and 0.1 for electrons, against a measured 1.2 and 2.8 (Supardan and colleagues, 2019)."], "quench_ps": 13.8, "partly_crystallised": false, "strongest_bragg_peak_of_the_cations": 0.181, "barriers_ev": {"electrons": -0.392, "holes": 2.649}, "r2scan_gap_at_one_k_point_ev": 1.716, "largest_force_left_ev_angstrom": 0.071, "structure_from_learned_potential": {"lattice_angstrom": [[9.228, 5.328, 0.0], [-9.228, 5.328, 0.0], [0.0, 0.0, 47.981]], "sites_fractional": [["Si", 0.9962, 0.4939, 0.5714], ["Si", 0.1623, 0.8307, 0.5734], ["Si", 0.0055, 0.0073, 0.5711], ["Si", 0.1724, 0.3374, 0.5714], ["Si", 0.3363, 0.6695, 0.5726], ["Si", 0.3356, 0.1706, 0.5695], ["Si", 0.5019, 0.5039, 0.5708], ["Si", 0.6763, 0.8362, 0.5713], ["Si", 0.503, 0.0005, 0.574], ["Si", 0.665, 0.3369, 0.5709], ["Si", 0.8303, 0.6623, 0.5698], ["Si", 0.836, 0.1653, 0.572], ["C", 0.1661, 0.6662, 0.5595], ["C", 0.3333, 0.9989, 0.56], ["C", 0.1707, 0.1711, 0.5573], ["C", 0.3359, 0.504, 0.5583], ["C", 0.5045, 0.8358, 0.5594], ["C", 0.5007, 0.3365, 0.5572], ["C", 0.667, 0.6665, 0.5572], ["C", 0.8375, 0.0025, 0.5574], ["C", 0.6672, 0.1682, 0.5596], ["C", 0.8333, 0.4983, 0.5573], ["C", 0.9993, 0.8338, 0.559], ["C", 0.0029, 0.3319, 0.5583], ["Si", 0.1666, 0.6667, 0.5195], ["Si", 0.3333, 0.9992, 0.5195], ["Si", 0.167, 0.1676, 0.5184], ["Si", 0.3336, 0.5009, 0.5189], ["Si", 0.5008, 0.834, 0.5195], ["Si", 0.5002, 0.3341, 0.5183], ["Si", 0.6663, 0.6666, 0.5184], ["Si", 0.8339, 0.0005, 0.5187], ["Si", 0.6665, 0.1665, 0.5195], ["Si", 0.8333, 0.4994, 0.5184], ["Si", 0.0, 0.8334, 0.5192], ["Si", 0.0006, 0.3328, 0.519], ["C", 0.1667, 0.5, 0.5057], ["C", 0.3333, 0.8333, 0.5057], ["C", 0.1667, 1.0, 0.5057], ["C", 0.3333, 0.3333, 0.5057], ["C", 0.5, 0.6667, 0.5057], ["C", 0.5, 0.1667, 0.5057], ["C", 0.6667, 0.5, 0.5057], ["C", 0.8333, 0.8333, 0.5057], ["C", 0.6667, 1.0, 0.5057], ["C", 0.8333, 0.3333, 0.5057], ["C", 0.0, 0.6667, 0.5057], ["C", 0.0, 0.1667, 0.5057], ["Si", 0.1667, 0.5, 0.4662], ["Si", 0.3333, 0.8333, 0.4662], ["Si", 0.1667, 1.0, 0.4662], ["Si", 0.3333, 0.3333, 0.4662], ["Si", 0.5, 0.6667, 0.4662], ["Si", 0.5, 0.1667, 0.4662], ["Si", 0.6667, 0.5, 0.4662], ["Si", 0.8333, 0.8333, 0.4662], ["Si", 0.6667, 1.0, 0.4662], ["Si", 0.8333, 0.3333, 0.4662], ["Si", 0.0, 0.6667, 0.4662], ["Si", 0.0, 0.1667, 0.4662], ["C", 0.1667, 0.6667, 0.4531], ["C", 0.3333, 0.0, 0.4531], ["C", 0.1667, 0.1667, 0.4531], ["C", 0.3333, 0.5, 0.4531], ["C", 0.5, 0.8333, 0.4531], ["C", 0.5, 0.3333, 0.4531], ["C", 0.6667, 0.6667, 0.4531], ["C", 0.8333, 0.0, 0.4531], ["C", 0.6667, 0.1667, 0.4531], ["C", 0.8333, 0.5, 0.4531], ["C", 0.0, 0.8333, 0.4531], ["C", 0.0, 0.3333, 0.4531], ["Si", 0.1667, 0.6667, 0.4137], ["Si", 0.3333, 0.0, 0.4137], ["Si", 0.1667, 0.1667, 0.4137], ["Si", 0.3333, 0.5, 0.4137], ["Si", 0.5, 0.8333, 0.4137], ["Si", 0.5, 0.3333, 0.4137], ["Si", 0.6667, 0.6667, 0.4137], ["Si", 0.8333, 0.0, 0.4137], ["Si", 0.6667, 0.1667, 0.4137], ["Si", 0.8333, 0.5, 0.4137], ["Si", 0.0, 0.8333, 0.4137], ["Si", 0.0, 0.3333, 0.4137], ["C", 1.0, 0.5, 0.4007], ["C", 0.1667, 0.8333, 0.4007], ["C", 0.0, 0.0, 0.4007], ["C", 0.1667, 0.3333, 0.4007], ["C", 0.3333, 0.6667, 0.4007], ["C", 0.3333, 0.1667, 0.4007], ["C", 0.5, 0.5, 0.4007], ["C", 0.6667, 0.8333, 0.4007], ["C", 0.5, 1.0, 0.4007], ["C", 0.6667, 0.3333, 0.4007], ["C", 0.8333, 0.6667, 0.4007], ["C", 0.8333, 0.1667, 0.4007], ["Si", 1.0, 0.5, 0.3612], ["Si", 0.1667, 0.8333, 0.3612], ["Si", 0.0, 0.0, 0.3612], ["Si", 0.1667, 0.3333, 0.3612], ["Si", 0.3333, 0.6667, 0.3612], ["Si", 0.3333, 0.1667, 0.3612], ["Si", 0.5, 0.5, 0.3612], ["Si", 0.6667, 0.8333, 0.3612], ["Si", 0.5, 1.0, 0.3612], ["Si", 0.6667, 0.3333, 0.3612], ["Si", 0.8333, 0.6667, 0.3612], ["Si", 0.8333, 0.1667, 0.3612], ["C", 0.1667, 0.6667, 0.3481], ["C", 0.3333, 0.0, 0.3481], ["C", 0.1667, 0.1667, 0.3481], ["C", 0.3333, 0.5, 0.3481], ["C", 0.5, 0.8333, 0.3481], ["C", 0.5, 0.3333, 0.3481], ["C", 0.6667, 0.6667, 0.3481], ["C", 0.8333, 0.0, 0.3481], ["C", 0.6667, 0.1667, 0.3481], ["C", 0.8333, 0.5, 0.3481], ["C", 0.0, 0.8333, 0.3481], ["C", 0.0, 0.3333, 0.3481], ["H", 0.1667, 0.6667, 0.3258], ["H", 0.3333, 0.0, 0.3258], ["H", 0.1667, 0.1667, 0.3258], ["H", 0.3333, 0.5, 0.3258], ["H", 0.5, 0.8333, 0.3258], ["H", 0.5, 0.3333, 0.3258], ["H", 0.6667, 0.6667, 0.3258], ["H", 0.8333, 0.0, 0.3258], ["H", 0.6667, 0.1667, 0.3258], ["H", 0.8333, 0.5, 0.3258], ["H", 0.0, 0.8333, 0.3258], ["H", 0.0, 0.3333, 0.3258], ["Si", 0.9991, 0.5015, 0.9985], ["Si", 0.1616, 0.831, 0.0008], ["Si", 0.9959, 0.9982, 0.9985], ["Si", 0.1644, 0.3345, 0.9989], ["Si", 0.3322, 0.6727, 0.998], ["Si", 0.336, 0.1678, 0.9994], ["Si", 0.4929, 0.4931, 0.9986], ["Si", 0.6668, 0.8345, 0.9986], ["Si", 0.5009, 0.0016, 0.0085], ["Si", 0.6647, 0.3392, 0.9994], ["Si", 0.8321, 0.6675, 0.9986], ["Si", 0.8339, 0.1684, 0.9983], ["C", 0.1653, 0.6665, 0.0131], ["C", 0.3322, 0.9998, 0.0135], ["C", 0.1668, 0.1663, 0.0119], ["C", 0.3317, 0.5033, 0.0119], ["C", 0.5007, 0.834, 0.0132], ["C", 0.4979, 0.3325, 0.0136], ["C", 0.6625, 0.6648, 0.0117], ["C", 0.8312, 0.0012, 0.0125], ["C", 0.6675, 0.1708, 0.0126], ["C", 0.8329, 0.5014, 0.0127], ["C", 0.9968, 0.8337, 0.0133], ["C", 0.9977, 0.3338, 0.0125], ["Si", 0.1657, 0.6655, 0.0521], ["Si", 0.3323, 0.0001, 0.0534], ["Si", 0.1666, 0.1669, 0.0517], ["Si", 0.3328, 0.5005, 0.0516], ["Si", 0.5001, 0.832, 0.0531], ["Si", 0.4996, 0.334, 0.0525], ["Si", 0.6661, 0.6662, 0.0515], ["Si", 0.8336, 0.0003, 0.0518], ["Si", 0.6682, 0.1686, 0.053], ["Si", 0.8336, 0.5009, 0.0519], ["Si", 0.9986, 0.8329, 0.0522], ["Si", 1.0, 0.3335, 0.0518], ["C", 0.1667, 0.5, 0.0655], ["C", 0.3333, 0.8333, 0.0655], ["C", 0.1667, 1.0, 0.0655], ["C", 0.3333, 0.3333, 0.0655], ["C", 0.5, 0.6667, 0.0655], ["C", 0.5, 0.1667, 0.0655], ["C", 0.6667, 0.5, 0.0655], ["C", 0.8333, 0.8333, 0.0655], ["C", 0.6667, 1.0, 0.0655], ["C", 0.8333, 0.3333, 0.0655], ["C", 0.0, 0.6667, 0.0655], ["C", 0.0, 0.1667, 0.0655], ["Si", 0.1667, 0.5, 0.105], ["Si", 0.3333, 0.8333, 0.105], ["Si", 0.1667, 1.0, 0.105], ["Si", 0.3333, 0.3333, 0.105], ["Si", 0.5, 0.6667, 0.105], ["Si", 0.5, 0.1667, 0.105], ["Si", 0.6667, 0.5, 0.105], ["Si", 0.8333, 0.8333, 0.105], ["Si", 0.6667, 1.0, 0.105], ["Si", 0.8333, 0.3333, 0.105], ["Si", 0.0, 0.6667, 0.105], ["Si", 0.0, 0.1667, 0.105], ["C", 0.1667, 0.6667, 0.1181], ["C", 0.3333, 0.0, 0.1181], ["C", 0.1667, 0.1667, 0.1181], ["C", 0.3333, 0.5, 0.1181], ["C", 0.5, 0.8333, 0.1181], ["C", 0.5, 0.3333, 0.1181], ["C", 0.6667, 0.6667, 0.1181], ["C", 0.8333, 0.0, 0.1181], ["C", 0.6667, 0.1667, 0.1181], ["C", 0.8333, 0.5, 0.1181], ["C", 0.0, 0.8333, 0.1181], ["C", 0.0, 0.3333, 0.1181], ["Si", 0.1667, 0.6667, 0.1574], ["Si", 0.3333, 0.0, 0.1574], ["Si", 0.1667, 0.1667, 0.1574], ["Si", 0.3333, 0.5, 0.1574], ["Si", 0.5, 0.8333, 0.1574], ["Si", 0.5, 0.3333, 0.1574], ["Si", 0.6667, 0.6667, 0.1574], ["Si", 0.8333, 0.0, 0.1574], ["Si", 0.6667, 0.1667, 0.1574], ["Si", 0.8333, 0.5, 0.1574], ["Si", 0.0, 0.8333, 0.1574], ["Si", 0.0, 0.3333, 0.1574], ["C", 1.0, 0.5, 0.1704], ["C", 0.1667, 0.8333, 0.1704], ["C", 0.0, 0.0, 0.1704], ["C", 0.1667, 0.3333, 0.1704], ["C", 0.3333, 0.6667, 0.1704], ["C", 0.3333, 0.1667, 0.1704], ["C", 0.5, 0.5, 0.1704], ["C", 0.6667, 0.8333, 0.1704], ["C", 0.5, 1.0, 0.1704], ["C", 0.6667, 0.3333, 0.1704], ["C", 0.8333, 0.6667, 0.1704], ["C", 0.8333, 0.1667, 0.1704], ["Si", 1.0, 0.5, 0.2099], ["Si", 0.1667, 0.8333, 0.2099], ["Si", 0.0, 0.0, 0.2099], ["Si", 0.1667, 0.3333, 0.2099], ["Si", 0.3333, 0.6667, 0.2099], ["Si", 0.3333, 0.1667, 0.2099], ["Si", 0.5, 0.5, 0.2099], ["Si", 0.6667, 0.8333, 0.2099], ["Si", 0.5, 1.0, 0.2099], ["Si", 0.6667, 0.3333, 0.2099], ["Si", 0.8333, 0.6667, 0.2099], ["Si", 0.8333, 0.1667, 0.2099], ["C", 0.1667, 0.6667, 0.223], ["C", 0.3333, 0.0, 0.223], ["C", 0.1667, 0.1667, 0.223], ["C", 0.3333, 0.5, 0.223], ["C", 0.5, 0.8333, 0.223], ["C", 0.5, 0.3333, 0.223], ["C", 0.6667, 0.6667, 0.223], ["C", 0.8333, 0.0, 0.223], ["C", 0.6667, 0.1667, 0.223], ["C", 0.8333, 0.5, 0.223], ["C", 0.0, 0.8333, 0.223], ["C", 0.0, 0.3333, 0.223], ["H", 0.1667, 0.6667, 0.2453], ["H", 0.3333, 0.0, 0.2453], ["H", 0.1667, 0.1667, 0.2453], ["H", 0.3333, 0.5, 0.2453], ["H", 0.5, 0.8333, 0.2453], ["H", 0.5, 0.3333, 0.2453], ["H", 0.6667, 0.6667, 0.2453], ["H", 0.8333, 0.0, 0.2453], ["H", 0.6667, 0.1667, 0.2453], ["H", 0.8333, 0.5, 0.2453], ["H", 0.0, 0.8333, 0.2453], ["H", 0.0, 0.3333, 0.2453], ["O", 0.655, 0.2206, 0.7045], ["Ca", 0.3428, 0.2071, 0.6907], ["O", 0.84, 0.1614, 0.6056], ["Ca", 0.5352, 0.8198, 0.6313], ["O", 0.53, 0.6653, 0.7489], ["Ca", 0.0081, 0.1785, 0.6362], ["O", 0.0838, 0.5207, 0.8482], ["O", 0.2061, 0.5847, 0.6745], ["O", 0.66, 0.3431, 0.9658], ["O", 0.0012, 0.5064, 0.9645], ["O", 0.8725, 0.982, 0.6682], ["O", 0.195, 0.3425, 0.606], ["Ca", 0.8232, 0.146, 0.7038], ["O", 0.0297, 0.5251, 0.9054], ["O", 0.342, 0.1874, 0.6043], ["O", 0.4325, 0.5439, 0.841], ["Ca", 0.4158, 0.3997, 0.8793], ["Ca", 0.7935, 0.3017, 0.6313], ["O", 0.3164, 0.7719, 0.7279], ["O", 0.0634, 0.3608, 0.7224], ["O", 0.3416, 0.6986, 0.9647], ["Ti", 0.2223, 0.0036, 0.7648], ["O", 0.9725, 0.5634, 0.7109], ["O", 0.3105, 0.979, 0.6779], ["O", 0.5732, 0.8338, 0.6837], ["Ca", 0.5758, 0.8178, 0.8519], ["O", 0.605, 0.4605, 0.9131], ["O", 0.1035, 0.807, 0.7605], ["Ca", 0.194, 0.5159, 0.9381], ["O", 0.0219, 0.2381, 0.8496], ["O", 0.8229, 0.9428, 0.8446], ["O", 0.5061, 0.3731, 0.6526], ["O", 0.9792, 0.4732, 0.6048], ["Ti", 0.7373, 0.8117, 0.6827], ["Ca", 0.7291, 0.4576, 0.695], ["Ti", 0.6731, 0.5074, 0.6308], ["O", 0.3496, 0.1598, 0.9654], ["O", 0.4824, 0.4661, 0.9648], ["Ca", 0.9588, 0.3527, 0.8139], ["O", 0.8074, 0.7741, 0.7142], ["Ca", 0.1448, 0.63, 0.6304], ["Ca", 0.0149, 0.7007, 0.9365], ["O", 0.8106, 0.6427, 0.6037], ["O", 0.6593, 0.8344, 0.9649], ["O", 0.1929, 0.8724, 0.9091], ["Ti", 0.5012, 0.4812, 0.7458], ["Ca", 0.4656, 0.8682, 0.7656], ["O", 0.413, 0.3957, 0.7779], ["Ca", 0.2607, 0.2952, 0.8194], ["Ca", 0.3575, 0.9579, 0.9421], ["Ca", 0.6646, 0.2449, 0.7535], ["O", 0.8095, 0.502, 0.6514], ["O", 0.8333, 0.6697, 0.9648], ["Ca", 0.3249, 0.0113, 0.6316], ["Ti", 0.0491, 0.4006, 0.8794], ["O", 0.144, 0.0882, 0.7878], ["O", 0.4932, 0.7861, 0.8051], ["Ca", 0.7531, 0.8609, 0.7524], ["O", 0.6957, 0.6773, 0.6556], ["O", 0.5015, 0.4984, 0.6056], ["O", 0.9843, 0.9963, 0.9649], ["O", 0.1671, 0.8409, 0.9677], ["Ca", 0.2856, 0.611, 0.8217], ["O", 0.6529, 0.4521, 0.7398], ["O", 0.2248, 0.0797, 0.7312], ["O", 0.0228, 0.0269, 0.6045], ["O", 0.6999, 0.8363, 0.6046], ["O", 0.6553, 0.3527, 0.605], ["Ca", 0.1835, 0.2778, 0.7534], ["O", 0.1516, 0.8247, 0.608], ["Ca", 0.1769, 0.7448, 0.8722], ["Ti", 0.8858, 0.0743, 0.8734], ["O", 0.6969, 0.9568, 0.8917], ["Ca", 0.161, 0.1651, 0.94], ["Ca", 0.3554, 0.0199, 0.8273], ["O", 0.1606, 0.3355, 0.9652], ["Ca", 0.9678, 0.8985, 0.8173], ["O", 0.8721, 0.4218, 0.7758], ["Ca", 0.5942, 0.0929, 0.8844], ["Ca", 0.8141, 0.0044, 0.9364], ["Ca", 0.8958, 0.8382, 0.6286], ["Ca", 0.19, 0.0418, 0.881], ["O", 0.935, 0.3105, 0.6686], ["O", 0.1598, 0.4296, 0.7888], ["O", 0.8574, 0.2394, 0.8892], ["Ca", 0.8627, 0.6232, 0.7602], ["O", 0.8244, 0.1723, 0.9646], ["Ti", 0.5062, 0.3022, 0.9356], ["O", 0.1316, 0.8825, 0.843], ["O", 0.3389, 0.6718, 0.6067], ["O", 0.7951, 0.7462, 0.7871], ["Ti", 0.0441, 0.4584, 0.6924], ["Ca", 0.646, 0.6454, 0.9417], ["Ca", 0.4881, 0.9789, 0.7026], ["O", 0.3457, 0.2241, 0.9124], ["O", 0.3545, 0.207, 0.8491], ["Ca", 0.0925, 0.5395, 0.7551], ["O", 0.4052, 0.0458, 0.7769], ["O", 0.563, 0.1695, 0.9242], ["Ca", 0.8198, 0.3344, 0.935], ["O", 0.3679, 0.404, 0.7185], ["O", 0.2226, 0.224, 0.6543], ["O", 0.9941, 0.0536, 0.9001], ["O", 0.2083, 0.4153, 0.8957], ["Ca", 0.5649, 0.6226, 0.8012], ["Ti", 0.3446, 0.3276, 0.6269], ["Ca", 0.3874, 0.6333, 0.7063], ["O", 0.423, 0.9048, 0.8585], ["O", 0.6827, 0.0278, 0.7429], ["O", 0.501, 0.9961, 0.6085], ["Ca", 0.1437, 0.819, 0.7102]]}, "structure_after_r2scan": {"lattice_angstrom": [[9.228, 5.328, 0.0], [-9.228, 5.328, 0.0], [0.0, 0.0, 47.981]], "sites_fractional": [["Si", 0.9965, 0.4929, 0.5713], ["Si", 0.1617, 0.8292, 0.5731], ["Si", 0.0048, 0.0055, 0.5709], ["Si", 0.1716, 0.3355, 0.5712], ["Si", 0.3355, 0.6678, 0.5725], ["Si", 0.3349, 0.1691, 0.5692], ["Si", 0.501, 0.5017, 0.5706], ["Si", 0.6755, 0.8345, 0.571], ["Si", 0.5025, 0.9994, 0.5738], ["Si", 0.6648, 0.335, 0.5706], ["Si", 0.8293, 0.6603, 0.5698], ["Si", 0.8355, 0.1634, 0.5718], ["C", 0.1659, 0.6649, 0.5595], ["C", 0.3329, 0.9978, 0.56], ["C", 0.17, 0.1695, 0.5572], ["C", 0.3353, 0.5026, 0.5584], ["C", 0.5038, 0.8345, 0.5595], ["C", 0.5004, 0.335, 0.5572], ["C", 0.6663, 0.665, 0.5573], ["C", 0.8369, 0.001, 0.5574], ["C", 0.6671, 0.1668, 0.5596], ["C", 0.8333, 0.4972, 0.5574], ["C", 0.9983, 0.8321, 0.5591], ["C", 0.0024, 0.3307, 0.5583], ["Si", 0.1664, 0.6664, 0.5194], ["Si", 0.3332, 0.9989, 0.5194], ["Si", 0.1668, 0.1674, 0.5183], ["Si", 0.3336, 0.5006, 0.5189], ["Si", 0.5008, 0.8337, 0.5195], ["Si", 0.5002, 0.3339, 0.5182], ["Si", 0.6661, 0.6662, 0.5184], ["Si", 0.8339, 0.0003, 0.5186], ["Si", 0.6665, 0.1663, 0.5194], ["Si", 0.8333, 0.4993, 0.5184], ["Si", 0.9996, 0.8329, 0.5191], ["Si", 0.0006, 0.3326, 0.5189], ["C", 0.1667, 0.5, 0.5057], ["C", 0.3333, 0.8333, 0.5057], ["C", 0.1667, 1.0, 0.5057], ["C", 0.3333, 0.3333, 0.5057], ["C", 0.5, 0.6667, 0.5057], ["C", 0.5, 0.1667, 0.5057], ["C", 0.6667, 0.5, 0.5057], ["C", 0.8333, 0.8333, 0.5057], ["C", 0.6667, 1.0, 0.5057], ["C", 0.8333, 0.3333, 0.5057], ["C", 0.0, 0.6667, 0.5057], ["C", 0.0, 0.1667, 0.5057], ["Si", 0.1667, 0.5, 0.4662], ["Si", 0.3333, 0.8333, 0.4662], ["Si", 0.1667, 1.0, 0.4662], ["Si", 0.3333, 0.3333, 0.4662], ["Si", 0.5, 0.6667, 0.4662], ["Si", 0.5, 0.1667, 0.4662], ["Si", 0.6667, 0.5, 0.4662], ["Si", 0.8333, 0.8333, 0.4662], ["Si", 0.6667, 1.0, 0.4662], ["Si", 0.8333, 0.3333, 0.4662], ["Si", 0.0, 0.6667, 0.4662], ["Si", 0.0, 0.1667, 0.4662], ["C", 0.1667, 0.6667, 0.4531], ["C", 0.3333, 0.0, 0.4531], ["C", 0.1667, 0.1667, 0.4531], ["C", 0.3333, 0.5, 0.4531], ["C", 0.5, 0.8333, 0.4531], ["C", 0.5, 0.3333, 0.4531], ["C", 0.6667, 0.6667, 0.4531], ["C", 0.8333, 0.0, 0.4531], ["C", 0.6667, 0.1667, 0.4531], ["C", 0.8333, 0.5, 0.4531], ["C", 0.0, 0.8333, 0.4531], ["C", 0.0, 0.3333, 0.4531], ["Si", 0.1667, 0.6667, 0.4137], ["Si", 0.3333, 0.0, 0.4137], ["Si", 0.1667, 0.1667, 0.4137], ["Si", 0.3333, 0.5, 0.4137], ["Si", 0.5, 0.8333, 0.4137], ["Si", 0.5, 0.3333, 0.4137], ["Si", 0.6667, 0.6667, 0.4137], ["Si", 0.8333, 0.0, 0.4137], ["Si", 0.6667, 0.1667, 0.4137], ["Si", 0.8333, 0.5, 0.4137], ["Si", 0.0, 0.8333, 0.4137], ["Si", 0.0, 0.3333, 0.4137], ["C", 1.0, 0.5, 0.4007], ["C", 0.1667, 0.8333, 0.4007], ["C", 0.0, 0.0, 0.4007], ["C", 0.1667, 0.3333, 0.4007], ["C", 0.3333, 0.6667, 0.4007], ["C", 0.3333, 0.1667, 0.4007], ["C", 0.5, 0.5, 0.4007], ["C", 0.6667, 0.8333, 0.4007], ["C", 0.5, 1.0, 0.4007], ["C", 0.6667, 0.3333, 0.4007], ["C", 0.8333, 0.6667, 0.4007], ["C", 0.8333, 0.1667, 0.4007], ["Si", 1.0, 0.5, 0.3612], ["Si", 0.1667, 0.8333, 0.3612], ["Si", 0.0, 0.0, 0.3612], ["Si", 0.1667, 0.3333, 0.3612], ["Si", 0.3333, 0.6667, 0.3612], ["Si", 0.3333, 0.1667, 0.3612], ["Si", 0.5, 0.5, 0.3612], ["Si", 0.6667, 0.8333, 0.3612], ["Si", 0.5, 1.0, 0.3612], ["Si", 0.6667, 0.3333, 0.3612], ["Si", 0.8333, 0.6667, 0.3612], ["Si", 0.8333, 0.1667, 0.3612], ["C", 0.1667, 0.6667, 0.3481], ["C", 0.3333, 0.0, 0.3481], ["C", 0.1667, 0.1667, 0.3481], ["C", 0.3333, 0.5, 0.3481], ["C", 0.5, 0.8333, 0.3481], ["C", 0.5, 0.3333, 0.3481], ["C", 0.6667, 0.6667, 0.3481], ["C", 0.8333, 0.0, 0.3481], ["C", 0.6667, 0.1667, 0.3481], ["C", 0.8333, 0.5, 0.3481], ["C", 0.0, 0.8333, 0.3481], ["C", 0.0, 0.3333, 0.3481], ["H", 0.1667, 0.6667, 0.3258], ["H", 0.3333, 0.0, 0.3258], ["H", 0.1667, 0.1667, 0.3258], ["H", 0.3333, 0.5, 0.3258], ["H", 0.5, 0.8333, 0.3258], ["H", 0.5, 0.3333, 0.3258], ["H", 0.6667, 0.6667, 0.3258], ["H", 0.8333, 0.0, 0.3258], ["H", 0.6667, 0.1667, 0.3258], ["H", 0.8333, 0.5, 0.3258], ["H", 0.0, 0.8333, 0.3258], ["H", 0.0, 0.3333, 0.3258], ["Si", 0.9991, 0.5007, 0.9989], ["Si", 0.1612, 0.8307, 0.001], ["Si", 0.9956, 0.9972, 0.9988], ["Si", 0.1641, 0.3339, 0.999], ["Si", 0.3322, 0.6728, 0.9982], ["Si", 0.3367, 0.1672, 0.9998], ["Si", 0.4923, 0.4922, 0.9988], ["Si", 0.6662, 0.8334, 0.9988], ["Si", 0.5013, 0.0011, 0.0087], ["Si", 0.6647, 0.3383, 0.9997], ["Si", 0.8324, 0.6667, 0.9988], ["Si", 0.8333, 0.1674, 0.9986], ["C", 0.165, 0.6662, 0.0131], ["C", 0.3322, 0.999, 0.0136], ["C", 0.1669, 0.1658, 0.0117], ["C", 0.3314, 0.5028, 0.0118], ["C", 0.5006, 0.8334, 0.0132], ["C", 0.4982, 0.3322, 0.0137], ["C", 0.6626, 0.6639, 0.0116], ["C", 0.831, 0.0004, 0.0125], ["C", 0.6676, 0.1704, 0.0127], ["C", 0.8331, 0.5008, 0.0126], ["C", 0.9966, 0.8331, 0.0133], ["C", 0.9978, 0.3332, 0.0125], ["Si", 0.1656, 0.6652, 0.0521], ["Si", 0.3325, 0.9998, 0.0535], ["Si", 0.1667, 0.1668, 0.0516], ["Si", 0.3326, 0.5005, 0.0516], ["Si", 0.5, 0.8321, 0.0532], ["Si", 0.4996, 0.3338, 0.0525], ["Si", 0.6662, 0.666, 0.0515], ["Si", 0.8335, 0.0, 0.0519], ["Si", 0.6679, 0.1682, 0.0531], ["Si", 0.8335, 0.5007, 0.0519], ["Si", 0.9984, 0.8326, 0.0522], ["Si", 0.9999, 0.3332, 0.0518], ["C", 0.1667, 0.5, 0.0655], ["C", 0.3333, 0.8333, 0.0655], ["C", 0.1667, 1.0, 0.0655], ["C", 0.3333, 0.3333, 0.0655], ["C", 0.5, 0.6667, 0.0655], ["C", 0.5, 0.1667, 0.0655], ["C", 0.6667, 0.5, 0.0655], ["C", 0.8333, 0.8333, 0.0655], ["C", 0.6667, 1.0, 0.0655], ["C", 0.8333, 0.3333, 0.0655], ["C", 0.0, 0.6667, 0.0655], ["C", 0.0, 0.1667, 0.0655], ["Si", 0.1667, 0.5, 0.105], ["Si", 0.3333, 0.8333, 0.105], ["Si", 0.1667, 1.0, 0.105], ["Si", 0.3333, 0.3333, 0.105], ["Si", 0.5, 0.6667, 0.105], ["Si", 0.5, 0.1667, 0.105], ["Si", 0.6667, 0.5, 0.105], ["Si", 0.8333, 0.8333, 0.105], ["Si", 0.6667, 1.0, 0.105], ["Si", 0.8333, 0.3333, 0.105], ["Si", 0.0, 0.6667, 0.105], ["Si", 0.0, 0.1667, 0.105], ["C", 0.1667, 0.6667, 0.1181], ["C", 0.3333, 0.0, 0.1181], ["C", 0.1667, 0.1667, 0.1181], ["C", 0.3333, 0.5, 0.1181], ["C", 0.5, 0.8333, 0.1181], ["C", 0.5, 0.3333, 0.1181], ["C", 0.6667, 0.6667, 0.1181], ["C", 0.8333, 0.0, 0.1181], ["C", 0.6667, 0.1667, 0.1181], ["C", 0.8333, 0.5, 0.1181], ["C", 0.0, 0.8333, 0.1181], ["C", 0.0, 0.3333, 0.1181], ["Si", 0.1667, 0.6667, 0.1574], ["Si", 0.3333, 0.0, 0.1574], ["Si", 0.1667, 0.1667, 0.1574], ["Si", 0.3333, 0.5, 0.1574], ["Si", 0.5, 0.8333, 0.1574], ["Si", 0.5, 0.3333, 0.1574], ["Si", 0.6667, 0.6667, 0.1574], ["Si", 0.8333, 0.0, 0.1574], ["Si", 0.6667, 0.1667, 0.1574], ["Si", 0.8333, 0.5, 0.1574], ["Si", 0.0, 0.8333, 0.1574], ["Si", 0.0, 0.3333, 0.1574], ["C", 1.0, 0.5, 0.1704], ["C", 0.1667, 0.8333, 0.1704], ["C", 0.0, 0.0, 0.1704], ["C", 0.1667, 0.3333, 0.1704], ["C", 0.3333, 0.6667, 0.1704], ["C", 0.3333, 0.1667, 0.1704], ["C", 0.5, 0.5, 0.1704], ["C", 0.6667, 0.8333, 0.1704], ["C", 0.5, 1.0, 0.1704], ["C", 0.6667, 0.3333, 0.1704], ["C", 0.8333, 0.6667, 0.1704], ["C", 0.8333, 0.1667, 0.1704], ["Si", 1.0, 0.5, 0.2099], ["Si", 0.1667, 0.8333, 0.2099], ["Si", 0.0, 0.0, 0.2099], ["Si", 0.1667, 0.3333, 0.2099], ["Si", 0.3333, 0.6667, 0.2099], ["Si", 0.3333, 0.1667, 0.2099], ["Si", 0.5, 0.5, 0.2099], ["Si", 0.6667, 0.8333, 0.2099], ["Si", 0.5, 1.0, 0.2099], ["Si", 0.6667, 0.3333, 0.2099], ["Si", 0.8333, 0.6667, 0.2099], ["Si", 0.8333, 0.1667, 0.2099], ["C", 0.1667, 0.6667, 0.223], ["C", 0.3333, 0.0, 0.223], ["C", 0.1667, 0.1667, 0.223], ["C", 0.3333, 0.5, 0.223], ["C", 0.5, 0.8333, 0.223], ["C", 0.5, 0.3333, 0.223], ["C", 0.6667, 0.6667, 0.223], ["C", 0.8333, 0.0, 0.223], ["C", 0.6667, 0.1667, 0.223], ["C", 0.8333, 0.5, 0.223], ["C", 0.0, 0.8333, 0.223], ["C", 0.0, 0.3333, 0.223], ["H", 0.1667, 0.6667, 0.2453], ["H", 0.3333, 0.0, 0.2453], ["H", 0.1667, 0.1667, 0.2453], ["H", 0.3333, 0.5, 0.2453], ["H", 0.5, 0.8333, 0.2453], ["H", 0.5, 0.3333, 0.2453], ["H", 0.6667, 0.6667, 0.2453], ["H", 0.8333, 0.0, 0.2453], ["H", 0.6667, 0.1667, 0.2453], ["H", 0.8333, 0.5, 0.2453], ["H", 0.0, 0.8333, 0.2453], ["H", 0.0, 0.3333, 0.2453], ["O", 0.6529, 0.2063, 0.7052], ["Ca", 0.3365, 0.1965, 0.6899], ["O", 0.8392, 0.1583, 0.6055], ["Ca", 0.5339, 0.8199, 0.6305], ["O", 0.5305, 0.6531, 0.7487], ["Ca", 0.0075, 0.1738, 0.6354], ["O", 0.0865, 0.5189, 0.8481], ["O", 0.2031, 0.5757, 0.675], ["O", 0.6598, 0.3414, 0.9659], ["O", 0.0019, 0.5049, 0.9646], ["O", 0.8694, 0.977, 0.668], ["O", 0.1936, 0.3386, 0.606], ["Ca", 0.8212, 0.1316, 0.7036], ["O", 0.0314, 0.5224, 0.9053], ["O", 0.3413, 0.1854, 0.6041], ["O", 0.4324, 0.5341, 0.841], ["Ca", 0.4174, 0.3959, 0.8801], ["Ca", 0.7972, 0.3012, 0.6305], ["O", 0.3168, 0.7613, 0.728], ["O", 0.0648, 0.3506, 0.7227], ["O", 0.3414, 0.7002, 0.9647], ["Ti", 0.2189, 0.9895, 0.765], ["O", 0.9695, 0.55, 0.7117], ["O", 0.3047, 0.9668, 0.6777], ["O", 0.5716, 0.8275, 0.6842], ["Ca", 0.583, 0.817, 0.8513], ["O", 0.6046, 0.4569, 0.9134], ["O", 0.101, 0.793, 0.7605], ["Ca", 0.1953, 0.5148, 0.9389], ["O", 0.0267, 0.2365, 0.8498], ["O", 0.8284, 0.9428, 0.8444], ["O", 0.5038, 0.3659, 0.6527], ["O", 0.9813, 0.4731, 0.6049], ["Ti", 0.7361, 0.806, 0.6825], ["Ca", 0.7264, 0.4413, 0.6947], ["Ti", 0.6709, 0.5002, 0.6303], ["O", 0.3521, 0.1582, 0.9657], ["O", 0.4803, 0.4643, 0.9649], ["Ca", 0.9597, 0.3466, 0.8148], ["O", 0.8077, 0.7703, 0.714], ["Ca", 0.1448, 0.6304, 0.6304], ["Ca", 0.0168, 0.6981, 0.9374], ["O", 0.8085, 0.6386, 0.6039], ["O", 0.6582, 0.8319, 0.9649], ["O", 0.1991, 0.8688, 0.9093], ["Ti", 0.4999, 0.4685, 0.7458], ["Ca", 0.4677, 0.8582, 0.7655], ["O", 0.4106, 0.3823, 0.7778], ["Ca", 0.2561, 0.287, 0.8204], ["Ca", 0.3603, 0.9519, 0.9434], ["Ca", 0.6661, 0.2327, 0.7535], ["O", 0.807, 0.4966, 0.6517], ["O", 0.834, 0.6678, 0.9648], ["Ca", 0.3225, 0.0095, 0.631], ["Ti", 0.0522, 0.3992, 0.8796], ["O", 0.141, 0.0743, 0.788], ["O", 0.498, 0.7752, 0.8047], ["Ca", 0.7537, 0.8486, 0.753], ["O", 0.6935, 0.673, 0.6555], ["O", 0.4998, 0.494, 0.6057], ["O", 0.9845, 0.9944, 0.9651], ["O", 0.1667, 0.8419, 0.9679], ["Ca", 0.2892, 0.6059, 0.8222], ["O", 0.6531, 0.4409, 0.7398], ["O", 0.223, 0.0669, 0.7315], ["O", 0.0217, 0.0232, 0.6044], ["O", 0.6977, 0.834, 0.6045], ["O", 0.6552, 0.3488, 0.605], ["Ca", 0.1827, 0.2648, 0.7538], ["O", 0.1518, 0.8228, 0.6078], ["Ca", 0.1798, 0.7408, 0.8727], ["Ti", 0.8885, 0.0723, 0.8738], ["O", 0.7003, 0.9529, 0.8915], ["Ca", 0.1638, 0.1624, 0.9413], ["Ca", 0.354, 0.0162, 0.8275], ["O", 0.1596, 0.3336, 0.9652], ["Ca", 0.9659, 0.8868, 0.818], ["O", 0.8719, 0.41, 0.7764], ["Ca", 0.5972, 0.0882, 0.8851], ["Ca", 0.8153, 0.0016, 0.9374], ["Ca", 0.889, 0.8348, 0.6277], ["Ca", 0.1929, 0.0385, 0.8822], ["O", 0.9291, 0.3006, 0.6691], ["O", 0.1604, 0.4205, 0.7896], ["O", 0.8593, 0.2367, 0.8888], ["Ca", 0.8614, 0.6096, 0.7608], ["O", 0.8227, 0.1698, 0.9648], ["Ti", 0.5064, 0.2978, 0.9362], ["O", 0.1325, 0.878, 0.8439], ["O", 0.3375, 0.67, 0.6068], ["O", 0.7939, 0.7317, 0.7878], ["Ti", 0.0423, 0.447, 0.6927], ["Ca", 0.6451, 0.6414, 0.9424], ["Ca", 0.4823, 0.9674, 0.7022], ["O", 0.3454, 0.2206, 0.9127], ["O", 0.355, 0.2022, 0.8496], ["Ca", 0.0914, 0.5257, 0.7553], ["O", 0.4014, 0.0314, 0.7771], ["O", 0.5629, 0.1644, 0.9244], ["Ca", 0.8198, 0.3329, 0.9359], ["O", 0.3659, 0.3914, 0.7187], ["O", 0.2206, 0.2181, 0.6541], ["O", 0.9979, 0.0526, 0.9003], ["O", 0.2133, 0.4179, 0.8957], ["Ca", 0.563, 0.6077, 0.8015], ["Ti", 0.3426, 0.3246, 0.6265], ["Ca", 0.3867, 0.6227, 0.7058], ["O", 0.4275, 0.9015, 0.8576], ["O", 0.6861, 0.0181, 0.744], ["O", 0.5002, 0.9953, 0.6085], ["Ca", 0.1413, 0.8046, 0.7102]]}, "definitions": "The barrier for holes is the channel's valence edge less the insulator's, and that for electrons is the insulator's conduction edge less the channel's. By our own rule, the glass's valence edge passes over one filled level for every 20 anions, which in oxides usually puts it 0.2 to 0.7 eV under the highest, and with nitrogen can put it further. Its conduction edge passes over up to as many empty levels that are spread over fewer than ten atoms.", "run_times": ["r²SCAN and HSE06 on the channel's crystal (8 atoms): 8 s on 16 vCPUs (Intel Xeon).", "melt, quench and vibrations of the glass with PET-MAD, 6 runs (110 atoms): 1,774 to 5,575 s each on 4 vCPUs (AMD EPYC).", "r²SCAN relaxation of the glass in the DFT code, 6 runs (110 atoms): 183 to 879 s each on 16 vCPUs (Intel Xeon).", "levels of the glass in the DFT code, once with HSE06 and twice with dielectric-dependent PBE0, 6 runs (110 atoms): 366 to 695 s each on 16 vCPUs (AMD EPYC, Intel Xeon).", "melt and quench of the insulator on the channel with PET-MAD, 10 runs (279 atoms): 782 to 3,190 s each on 16 vCPUs (AMD EPYC, Intel Xeon).", "r²SCAN relaxation of the stack in the DFT code, 10 runs (375 atoms): 190 to 573 s each on 16 vCPUs (AMD EPYC, Intel Xeon)."]}